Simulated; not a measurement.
{"formula": "Ba2PaN3", "space_group": "C2/m", "property": "spin–orbit splittings at the band edges", "method": {"name": "r²SCAN with spin–orbit coupling", "program": "dft", "known_error": "In our tests on 11 semiconductors with no atom heavier than tellurium, r²SCAN's split-off energies were typically 5% under the measured ones (in Carrier and Wei, arXiv:cond-mat/0403409), while its gaps are usually too narrow, and its spin splittings have had only one test against measurement (Sakano et al., arXiv:1205.3005)."}, "notes": ["The bands, and so the gap, were made self-consistent with spin–orbit coupling, with no atom moved.", "The crystal has an inversion, which with time reversal keeps every level twofold, so no band's spins are split.", "Coordinates of k are in the reciprocal axes of the conventional cell.", "The remaining notes are on the crystal's structure and ground state.", "Few compounds of Pa have been made, so a missing competing phase is likelier than usual.", "With spin–orbit coupling a gap in r²SCAN is usually too narrow, so it needn't be nearer the real one than the gap without."], "structure": {"cell": {"a": 6.509, "b": 11.19, "c": 6.754, "beta": 108.32}, "sites": [["Ba", "2a", 0, 0, 0], ["Ba", "2d", 0, 0.5, 0.5], ["Ba", "4g", 0, 0.3378, 0], ["Pa", "4h", 0, 0.1659, 0.5], ["N", "4i", 0.1728, 0, 0.6891], ["N", "8j", 0.2359, 0.1949, 0.3002]], "relaxed_in": "r²SCAN", "starting_structure": "a calculated one from the Alexandria database"}, "values": {"r²SCAN_gap_without_the_coupling_eV": 0.7, "r²SCAN_gap_with_the_coupling_eV": 0.58, "valence_top_at": "zone-boundary point k = (0, 1, 0)", "conduction_bottom_at": "zone-boundary point k = (0.5, 0.5, −0.5)", "valence_spin_splitting_meV": 0, "valence_spin_splitting_coefficient_α_eV_Å": 0, "conduction_spin_splitting_meV": 0, "conduction_spin_splitting_coefficient_α_eV_Å": 0}, "ground_state": {"method": "r²SCAN", "program": "dft", "energy_above_hull_meV_per_atom": 0, "magnetic_order": "none"}, "notes_on_the_results": {"notes": ["Without the coupling, neither edge is a threefold level that lies clear of the other bands, so no split-off energy is given.", "The remaining notes are on the crystal's structure and ground state.", "At its size, the gap in r²SCAN is typically 20 to 40% too narrow, by our tests, and can be under half the real one."]}, "run_times": {"this_property": ["r²SCAN+SOC single point with band energies (12 atoms, 64 k-points, with a search for the band edges over many further k-points): 23 s on 16 vCPUs (Intel Xeon)."]}}